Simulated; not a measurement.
{"formula": "BaCoRhAs2", "space_group": "I-4m2", "property": "altermagnetism and spin splitting", "method": {"name": "r²SCAN", "program": "dft", "known_error": "Its classing of a given order agreed with a second analysis for all 137 antiferromagnets in our tests, so it is as sure as the calculated order and structure."}, "notes": ["In the calculated order, spins are opposed in all of the Co–Co pairs at 4.09 Å and in none at 5.79 Å. The real crystal's pattern can be another.", "The remaining notes are on the crystal's structure and ground state.", "r²SCAN puts the magnetic metals Cr, Fe and Co too low in energy beside many of their compounds, so one that has been made can seem unstable, most of all where that element is among its competing phases.", "r²SCAN can give a metal moments that are too large, or that the real one lacks, and can choose the wrong order."], "structure": {"cell": {"a": 4.092, "c": 12.52}, "sites": [["Ba", "2a", 0, 0, 0], ["Co", "2c", 0, 0.5, 0.25], ["Rh", "2d", 0, 0.5, 0.75], ["As", "4e", 0, 0, 0.3497]], "relaxed_in": "r²SCAN", "starting_structure": "a calculated one from the Alexandria database"}, "values": {"is_altermagnet": false, "largest_spin_moment_within_a_sphere_μB": 1.46}, "ground_state": {"method": "r²SCAN", "program": "dft", "energy_above_hull_meV_per_atom": 4, "magnetic_order": "antiferromagnetic"}, "notes_on_the_results": {"notes": ["It isn't an altermagnet, since a translation takes one spin's atoms to the other's, which makes the two spins' bands the same at every k-point. None of the orders that were searched is one."]}}